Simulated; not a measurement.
{"formula": "Na2UF8", "space_group": "I4/mmm", "property": "spin–orbit splittings at the band edges", "method": {"name": "r²SCAN with spin–orbit coupling", "program": "dft", "known_error": "In our tests on 11 semiconductors with no atom heavier than tellurium, r²SCAN's split-off energies were typically 5% under the measured ones (in Carrier and Wei, arXiv:cond-mat/0403409), while its gaps are usually too narrow, and its spin splittings have had only one test against measurement (Sakano et al., arXiv:1205.3005)."}, "notes": ["The bands, and so the gap, were made self-consistent with spin–orbit coupling, with no atom moved.", "The crystal has an inversion, which with time reversal keeps every level twofold, so no band's spins are split.", "Coordinates of k are in the reciprocal axes of the conventional cell.", "The remaining notes are on the crystal's structure and ground state.", "In our tests against measurement, r²SCAN bound uranium's fluorides and chlorides too strongly, by 0.06 to 0.24 eV per atom, and most at its highest valences.", "Where empty 5f levels set the gap, that in r²SCAN can be far narrower than a hybrid functional's, and we haven't tested it against measurement.", "With spin–orbit coupling a gap in r²SCAN is usually too narrow, so it needn't be nearer the real one than the gap without."], "values": {"r²SCAN_gap_without_the_coupling_eV": 3.21, "r²SCAN_gap_with_the_coupling_eV": 3.03, "valence_top_at": "Γ", "conduction_bottom_at": "zone-boundary point k = (0.5, 0, 0.5)", "valence_spin_splitting_meV": 0, "valence_spin_splitting_coefficient_α_eV_Å": 0, "conduction_spin_splitting_meV": 0, "conduction_spin_splitting_coefficient_α_eV_Å": 0}, "structure": {"cell": {"a": 5.497, "c": 10.466}, "sites": [["Na", "4d", 0, 0.5, 0.25], ["U", "2a", 0, 0, 0], ["F", "16m", 0.2215, 0.2215, 0.1182]], "relaxed_in": "r²SCAN", "starting_structure": "a calculated one from the Materials Project"}, "ground_state": {"method": "r²SCAN", "program": "dft", "energy_above_hull_meV_per_atom": 0, "magnetic_order": "none"}, "notes_on_the_results": {"notes": ["Without the coupling, neither edge is a threefold level that lies clear of the other bands, so no split-off energy is given."]}, "run_times": {"this_property": ["r²SCAN+SOC single point with band energies (11 atoms, 75 k-points, with a search for the band edges over many further k-points): 35 s on 16 vCPUs (AMD EPYC)."]}}